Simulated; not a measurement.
{"material": "AlN with Mg on 16.7% of the cation sites and Hf on 16.7% of the cation sites, as a (0001) film at +2% biaxial strain", "series": ["AlN with 8 Mg on cation sites and 8 X on cation sites, in a cell of 48 formula units, as a film at +2% strain: the element X changes", "AlN with n Mg on cation sites and n Hf on cation sites, in a cell of 48 formula units, as a film at +2% strain: the number n changes", "AlN with 8 Mg on cation sites and 8 Hf on cation sites, in a cell of 48 formula units, as a film: the strain changes", "AlN with 8 X on cation sites and 8 Hf on cation sites, in a cell of 48 formula units, as a film at +2% strain: the element X changes"], "method": "Plane-wave PAW DFT in our DFT code, with static nuclei, in a neutral periodic cell of 48 formula units, Al32Mg8Hf8N48. Structures were searched with the learned potential PET-MAD, which also proposed the steps, and relaxed on r²SCAN+rVV10's forces at the k-point (¼, ¼, ¼). Values in r²SCAN, PBEsol and LDA are each relaxed again in that functional, on its own lattice, and HSE06's are single points on the r²SCAN+rVV10 structures. Energies, gaps and charges are taken on four k-points that include Γ, after a search for lower electronic states, which also tries spin in the main method, and in the others if the gap is narrow. A gap is between the last filled and the first empty level there, a defect's included. The smooth cutoff is centred at 570 eV, or 510 eV in HSE06. The film is a bulk cell with no surfaces, whose plane is held at this strain from the same composition's stress-free wurtzite phase (positive is tensile). Its height is free. The cations are in one fixed quasi-random arrangement. Coordinations are Hoppe's effective ones, with their weighted bond lengths. The layered structure is the wurtzite's own cell, relaxed with each column's mean buckling held at zero, so it needn't be a minimum. Two cells' levels are lined up by the mean electrostatic potential at their N atoms. There is no vibrational, surface or interface energy.", "known_errors": ["The checks against measurements give mean differences, for r²SCAN+rVV10 unless another method is named. Our marks were set beforehand. A value's is in brackets, and changes between compositions or stresses have to be within 50% of their size, with 80% going the right way.", "The lattice constant a, against AlScN and GaScN films: 0.8% off on 13 values (mark 1%); the changes are 31% off; 9 of 9 go the right way. This met our marks.", "The ratio c/a, against AlScN, AlBN, GaScN and ZnMgO films: 0.9% off on 20 values (mark 1.5%); the changes are 33% off; 12 of 12 go the right way. This met our marks.", "The HSE06 gap, against AlScN, AlBN, AlYN and ZnMgO films: 12% off on 13 values (mark 10%); the changes are 39% off; 7 of 8 go the right way. This missed our marks.", "The dopant's share past which rock salt is lower than wurtzite, against where it first appears in films: 33% off on 4 values (mark 25%). This missed our marks. It's 49% against 35 to 40% in AlScN, 37% against 58% in ZnMgO, and 19% against 30% in AlCrN.", "Other dopants weren't checked, nor the effects of vacancies or strain.", "VASP's r²SCAN+rVV10 differs by 1% on 7 energies (of 339 meV per formula unit on average).", "In undoped crystals, on 33 energies (of 350 meV per formula unit on average), the differences from the RPA are 3% for r²SCAN+rVV10, 5% for r²SCAN, 9% for PBEsol, 6% for LDA and 4% for HSE06.", "A doped cell's stress-free phases are searched twice, the second time harder. So a lower form may remain.", "Another quasi-random arrangement of the dopants changed 36 energies between phases by 5% on average, and 27 meV per formula unit at most."], "energy_over_the_wurtzite_phase_meV_per_formula_unit": {"layered hexagonal (held flat)": {"r²SCAN+rVV10": 134.2, "r²SCAN": 144.1, "PBEsol": 106.9, "LDA": 101.5, "HSE06": 139.1, "methods_agree_on_the_sign": "yes"}}, "lowest_of_these": {"r²SCAN+rVV10": "wurtzite", "r²SCAN": "wurtzite", "PBEsol": "wurtzite", "LDA": "wurtzite", "HSE06": "wurtzite"}, "changes": {"from": "AlN with Mg on 16.7% of the cation sites and Hf on 16.7% of the cation sites, as a (0001) film at 0% biaxial strain", "the layered hexagonal (held flat) phase's energy over the wurtzite phase's, in meV per formula unit": {"r²SCAN+rVV10": -120.0, "r²SCAN": -118.8, "PBEsol": -115.3, "LDA": -119.0, "HSE06": -118.0, "methods_agree_on_the_sign": "yes"}, "the wurtzite phase's gap, in eV": {"r²SCAN+rVV10": -0.17, "r²SCAN": -0.16, "PBEsol": -0.19, "LDA": -0.22, "HSE06": -0.17, "methods_agree_on_the_sign": "yes"}, "the wurtzite phase's last filled and first empty levels, in eV": {"HSE06": [0.11, -0.06]}}, "phases": {"wurtzite": {"search": "PET-MAD relaxed 17 starts, of which 17 kept this phase, and r²SCAN+rVV10 refined 1.", "r²SCAN+rVV10": {"a_A": 3.301, "c_A": 4.915, "c_over_a": 1.489, "mean_u": 0.4007, "least_and_most_buckling_of_a_column_A": [0.28, 0.6], "volume_per_cation_site_A3": 23.18, "by_element": {"Al": {"coordination": 3.9, "bond_A": 1.916, "bader_charge_e": 2.49}, "Mg": {"coordination": 4.0, "bond_A": 2.081, "bader_charge_e": 1.7}, "Hf": {"coordination": 4.0, "bond_A": 2.06, "bader_charge_e": 2.34}, "N": {"coordination": 3.8, "bond_A": 1.956, "bader_charge_e": -2.33}}, "mean_stress_in_the_plane_GPa": 5.8}, "r²SCAN": {"a_A": 3.304, "c_A": 4.932}, "PBEsol": {"a_A": 3.309, "c_A": 4.904}, "LDA": {"a_A": 3.283, "c_A": 4.851}, "gap_eV": {"r²SCAN+rVV10": 2.49, "r²SCAN": 2.52, "PBEsol": 2.07, "LDA": 2.0, "HSE06": 3.3}}, "layered hexagonal (held flat)": {"r²SCAN+rVV10": {"a_A": 3.301, "c_A": 4.415, "c_over_a": 1.338, "mean_u": 0.5, "least_and_most_buckling_of_a_column_A": [0.0, 0.0], "volume_per_cation_site_A3": 20.83, "by_element": {"Al": {"coordination": 3.9, "bond_A": 1.899, "bader_charge_e": 2.52}, "Mg": {"coordination": 4.4, "bond_A": 2.044, "bader_charge_e": 1.7}, "Hf": {"coordination": 4.5, "bond_A": 2.053, "bader_charge_e": 2.32}, "N": {"coordination": 4.0, "bond_A": 1.941, "bader_charge_e": -2.35}}, "mean_stress_in_the_plane_GPa": -14.7}, "r²SCAN": {"a_A": 3.304, "c_A": 4.429}, "PBEsol": {"a_A": 3.309, "c_A": 4.409}, "LDA": {"a_A": 3.283, "c_A": 4.364}, "gap_eV": {"r²SCAN+rVV10": 1.27, "r²SCAN": 1.3, "PBEsol": 0.91, "LDA": 0.84, "HSE06": 1.99}, "last_filled_and_first_empty_levels'_shifts_from_the_wurtzite_phase_eV": {"HSE06": [0.68, -0.63]}}}, "r²SCAN+rVV10_structure_of_the_wurtzite_phase": {"cell_A": [[9.902, 0.0, 0.0], [0.0, 11.434, 0.0], [0.0, 0.0, 9.829]], "fractional_positions": {"Al": "0.9940 0.0085 0.0007; 0.1664 0.2406 0.0040; 0.0023 0.1606 0.2527; 0.9930 0.0057 0.5041; 0.1594 0.2500 0.5042; 0.9984 0.1699 0.7517; 0.1682 0.4086 0.7497; 0.9948 0.6734 0.2571; 0.1616 0.9302 0.2530; 0.9948 0.4957 0.5156; 0.9879 0.6691 0.7475; 0.1649 0.9327 0.7526; 0.3302 0.1666 0.2583; 0.5050 0.4032 0.2552; 0.5065 0.2449 0.5127; 0.3383 0.4935 0.0074; 0.5057 0.7537 0.9926; 0.5052 0.9269 0.2586; 0.5134 0.7564 0.5100; 0.4995 0.9144 0.7512; 0.8328 0.2390 0.9976; 0.6665 0.1577 0.2563; 0.6699 0.9971 0.5035; 0.8324 0.2432 0.5066; 0.6715 0.1607 0.7481; 0.8259 0.4101 0.7503; 0.6583 0.4986 0.9931; 0.8347 0.9245 0.2556; 0.6728 0.5009 0.5115; 0.8291 0.7557 0.5059; 0.6712 0.6683 0.7572; 0.8359 0.9237 0.7540", "Mg": "0.1637 0.4068 0.2448; 0.3381 0.0009 0.0000; 0.3383 0.0033 0.4917; 0.3299 0.1606 0.7379; 0.5037 0.4168 0.7423; 0.3429 0.6646 0.7552; 0.6690 0.9947 0.9967; 0.8290 0.7627 0.9936", "Hf": "0.9982 0.4962 0.9808; 0.1593 0.7612 0.9809; 0.1637 0.7576 0.5089; 0.5004 0.2483 0.9840; 0.3351 0.6712 0.2284; 0.3318 0.4921 0.4908; 0.8346 0.4092 0.2471; 0.6719 0.6696 0.2385", "N": "0.9973 0.0027 0.1969; 0.1626 0.2343 0.1959; 0.9950 0.1672 0.4458; 0.1476 0.4152 0.4541; 0.9991 0.0076 0.6948; 0.1495 0.2547 0.6941; 0.9990 0.1725 0.9461; 0.1791 0.4103 0.9512; 0.9942 0.5149 0.1908; 0.1525 0.7596 0.2016; 0.9906 0.6606 0.4549; 0.1463 0.9216 0.4439; 0.9957 0.4983 0.7148; 0.1530 0.7570 0.7185; 0.9929 0.6664 0.9379; 0.1534 0.9320 0.9456; 0.3342 0.0006 0.2221; 0.5041 0.2440 0.2016; 0.3330 0.1898 0.4510; 0.5193 0.4109 0.4506; 0.3329 0.9820 0.6987; 0.5154 0.2423 0.7026; 0.3243 0.1723 0.9499; 0.4973 0.4259 0.9535; 0.3475 0.4919 0.2094; 0.5053 0.7655 0.1919; 0.3440 0.6748 0.4455; 0.5185 0.9090 0.4473; 0.3193 0.4947 0.6923; 0.5167 0.7494 0.6981; 0.3379 0.6613 0.9812; 0.5003 0.9042 0.9404; 0.6695 0.9999 0.2098; 0.8337 0.2362 0.1945; 0.6700 0.1646 0.4498; 0.8339 0.4146 0.4561; 0.6703 0.9985 0.6965; 0.8337 0.2495 0.6976; 0.6782 0.1673 0.9396; 0.8184 0.4068 0.9519; 0.6593 0.4901 0.1924; 0.8430 0.7603 0.2089; 0.6706 0.6636 0.4487; 0.8358 0.9173 0.4512; 0.6826 0.5085 0.7002; 0.8317 0.7537 0.6992; 0.6596 0.6595 0.9568; 0.8479 0.9273 0.9400"}}, "run_times": ["one phase's search with PET-MAD, and its r²SCAN+rVV10 relaxations in our DFT code, 2 runs (96 atoms): 214 to 272 s each on 8 vCPUs (AMD EPYC).", "one phase's r²SCAN+rVV10 relaxations in our DFT code as a clamped film, with starts and steps from PET-MAD (96 atoms): 174 s on 8 vCPUs (AMD EPYC).", "one route's r²SCAN+rVV10 relaxations and elastic bands in our DFT code, with starts and steps from PET-MAD (96 atoms): 851 s on 8 vCPUs (AMD EPYC 9755).", "r²SCAN+rVV10 single points in our DFT code, with a search for lower electronic states and Bader charges (96 atoms): 529 s on 8 vCPUs (AMD EPYC 9755).", "the phases, bands and saddle relaxed again in r²SCAN, in our DFT code, with steps from PET-MAD (96 atoms): 715 s on 8 vCPUs (AMD EPYC 9755).", "r²SCAN single points in our DFT code, with a search for lower electronic states (96 atoms): 237 s on 8 vCPUs (AMD EPYC 9755).", "the phases, bands and saddle relaxed again in PBEsol, in our DFT code, with steps from PET-MAD (96 atoms): 404 s on 8 vCPUs (AMD EPYC 9755).", "PBEsol single points in our DFT code, with a search for lower electronic states (96 atoms): 65 s on 8 vCPUs (AMD EPYC 9755).", "the phases, bands and saddle relaxed again in LDA, in our DFT code, with steps from PET-MAD (96 atoms): 366 s on 8 vCPUs (AMD EPYC 9755).", "LDA single points in our DFT code, with a search for lower electronic states (96 atoms): 48 s on 8 vCPUs (AMD EPYC 9755).", "HSE06 single points in our DFT code, with a search for lower electronic states (96 atoms): 65 s on one H100."]}